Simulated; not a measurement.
{"formula": "Ta3N5", "space_group": "Cmcm", "property": "point defect", "of": {"defect": "Cr on Ta's site", "site": ["Ta", "8f", 0, 0.1334, 0.56]}, "method": {"name": "HSE06 supercell at one k-point, with the atoms relaxed from where r²SCAN left them after a search in PBEsol, and corrected for its size, with r²SCAN's changes of energy in a larger supercell of 160 atoms", "program": "VASP 6.6.1, with our DFT code for the band gap and the permittivities, and pydefect 0.10.1 for the correction", "known_error": "Twelve levels of V to Ni in five semiconductors, none an oxide or halide, lay 0.2 eV too near the valence band on average and up to 0.75; those tests had no larger supercell and no relaxation in the hybrid. This method failed a later check on 3d metals on a host atom's site, though it would have passed without the cases in Ge. It missed 10 of 29 measured levels, and we allowed at most a fifth. With each missed one put at a band edge, it was off by 22% of the gap on average, and a guess of mid-gap by 22%. That leaves out 16 more, which it hadn't settled or hadn't been run for. Of the 14 in hosts other than Ge it missed 1, and was off by 9%, against that guess's 22%."}, "notes": ["Where Cr has a partly filled d or f shell, its levels are less sure, since its starting structures and spins come from semilocal functionals, and a hybrid too can misplace such a shell.", "Only the nearest neighbours are listed, so longer bonds may be left out. An element's sites are numbered in the order in which the structure lists them.", "The remaining notes are on the crystal's structure and ground state.", "The gap in r²SCAN is typically 20 to 30% too narrow, by our tests."], "caution": "Some of these results are doubtful; see the notes after them.", "structure": {"cell": {"a": 3.873, "b": 10.26, "c": 10.296}, "sites": [["Ta", "4c", 0, 0.1968, 0.25], ["Ta", "8f", 0, 0.1334, 0.56], ["N", "4c", 0, 0.7631, 0.25], ["N", "8f", 0, 0.047, 0.1188], ["N", "8f", 0, 0.3079, 0.0741]], "relaxed_in": "r²SCAN", "starting_structure": "a measured one from the Crystallography Open Database"}, "values": {"host_band_gap_eV": 2.24, "stable_charges": [1, 0, -1, -2], "transition_levels": [{"charges": "+1/0", "above_valence_band_eV": 0.38, "below_conduction_band_eV": 1.85}, {"charges": "0/-1", "above_valence_band_eV": 0.7, "below_conduction_band_eV": 1.53}, {"charges": "-1/-2", "above_valence_band_eV": 1.02, "below_conduction_band_eV": 1.22}], "capture_of_a_carrier": {"charge_before": -1, "captures": "electron", "zero_phonon_line_eV": 1.22, "relaxation_energy_eV": 0.76, "mean_phonon_energy_meV": 72, "huang_rhys_factor": 10.6, "classical_barrier_to_nonradiative_capture_eV": 0.07, "emission_peak_if_radiative_eV": null, "emission_width_at_300_K_eV": null}}, "ground_state": {"method": "r²SCAN", "program": "our DFT code", "energy_above_hull_meV_per_atom": 0, "magnetic_order": "none"}, "notes_on_the_results": {"notes": ["Charges from +1 to −3 were calculated, in a supercell of 80 atoms whose images lie 10.3 Å apart. There, at one mean-value k-point, away from Γ, VASP relaxed 66 defect structures with PBEsol, and then, with r²SCAN, the best at each charge that the defect held. A relaxation stops, often at its first step in the second functional, once it is predicted to gain under 4 meV more in the first or 8 meV in the second, and that gain is counted. One that runs out of steps may have up to 50 meV left. The size correction (after Kumagai and Oba) uses a static permittivity of 33 to 56 by axis. Each of two sites of Ta had its own search through the charges. The numbers here are for the site Ta2, on which the defect costs least in r²SCAN, to within 0.05 eV, at a charge of 0.", "VASP then relaxed the perfect cell and six of the defect's structures in HSE06, on the same lattice. The perfect cell's atoms moved by up to 0.01 Å, which gained 0.02 eV, and the defect's structures were given the same moves beforehand. The valence-band top is the perfect cell's highest level, moved by r²SCAN's step from its k-point to the true top, and the gap of 2.2 eV is HSE06's by our DFT code. These values leave out spin–orbit coupling, which hardly changes the ground state's gap.", "With r²SCAN, VASP also relaxed the states that are stable or nearly so in a larger supercell, of 160 atoms whose images lie 12.9 Å apart, and corrected them likewise. That changed their energies by +0.02 eV at +1, −0.03 eV at 0, +0.01 eV at −1 and +0.04 eV at −2. HSE06 wasn't run in that cell, and its energies at those charges are given the same changes.", "As the Fermi level rises through the gap, the defect's charge goes from +1 to 0, then −1, then −2. (+1/0) lies 0.38 eV above the valence-band top and 1.85 eV below the conduction-band bottom. (0/−1) lies 0.70 eV above the valence-band top and 1.53 eV below the conduction-band bottom. (−1/−2) lies 1.02 eV above the valence-band top and 1.22 eV below the conduction-band bottom.", "Counting from the valence-band top, the study from r²SCAN's energies, in the same gap, has (+1/0) at 0.78 eV; (0/−1) at 1.00 eV; (−1/−2) at 1.30 eV.", "At a charge of +1, it has 4 N at 1.61 to 1.97 Å, where Ta had 6 N at 1.95 to 2.25 Å (of which 2 N are now 2.47 to 2.55 Å away). At a charge of 0, with one unpaired electron and 75% of the atoms' spin on one Cr, it has 5 N at 1.61 to 2.15 Å, where Ta had 6 N at 1.95 to 2.25 Å (of which 1 N is now 2.55 Å away). At a charge of −1, with two unpaired electrons and 87% of the atoms' spin on one Cr, it has 6 N at 1.86 to 2.42 Å, where Ta had 6 N at 1.95 to 2.25 Å. At a charge of −2, with three unpaired electrons and 92% of the atoms' spin on one Cr, it has 6 N at 2.03 to 2.24 Å, where Ta had 6 N at 1.95 to 2.25 Å.", "The defect's own relaxation in HSE06 gained 0.07 eV at +1, 0.07 eV at 0, 0.01 eV at −1, 0.01 eV at −2 and 0.19 eV at −3.", "At a charge of −1 the defect can capture an electron from the conduction-band bottom, which frees 1.22 eV. The atoms then move, by 2.2 amu^½ Å in mass-weighted distance, and give 0.76 eV to phonons, so the emission peaks at 0.46 eV. Of that relaxation, 0.19 eV is the correction for the cell's size, mostly for the ions' polarisation beyond it. The motion and its forces are only those within the cell. By the forces that set off that motion, the phonons' mean energy is 72 meV, and so the Huang–Rhys factor is 11. That makes the band 0.55 eV wide at half its height in the cold, and 0.59 eV at 300 K. The two states' parabolas cross 0.07 eV up, which is the classical barrier to capture without light. Any error in HSE06's gap passes into these energies. Stiff modes rule the phonons' mean energy, so the Huang–Rhys factor is a lower bound. This isn't the light of a transition within Cr's own d or f shells, which wasn't calculated. By these energies so much of what the capture frees goes to phonons that it would hardly give light, so its peak and width are only for information. In our one test, HSE06 put the emission of C in GaN 0.6 eV too low.", "The levels on the other site are only for information, and are from r²SCAN's energies in the first supercell, counted from HSE06's valence-band top. On Ta1 it costs 0.23 eV more in mid-gap, and has (+1/0) at 0.38 eV; (0/−1) at 0.57 eV; (−1/−2) at 1.08 eV.", "The functionals r²SCAN and HSE06 agree that this defect can turn positive (a donor level) or negative (an acceptor level), and that it is stable at a charge of +1, 0, −1 and −2. A level counts here however deep it is, and needn't dope the crystal. The defect has no settled list of charges in DD-RSH-CAM. Of the levels that can be compared, (+1/0) differs most: r²SCAN and HSE06 put it 35% and 17% of the way up their gaps, and differ by 18% of the gap. Levels that aren't settled in DD-RSH-CAM are left out of this comparison, and the functionals may differ more on those. These results aren't independent: each hybrid starts from r²SCAN's structures and spins and tries no other charge, and r²SCAN takes HSE06's band edges.", "Across a series of dopants on Ta's site in this crystal, r²SCAN and HSE06 agree on the trend of the levels that both give as values. Among 7 dopants, 10 pairs of those levels have the same charges and lie at least 5% of the gap apart in some functional, and both put 10 of these pairs in the same order. That leaves out any level that one of them doesn't settle, on which they may agree less. On whether a dopant can turn positive, negative, both or neither anywhere in the gap, they agree for 10 of the 10 whose stable charges both give. DD-RSH-CAM has too few of those levels to be compared."]}, "run_times": {"this_property": ["Our DFT code, r²SCAN single point (16 atoms, 48 k-points): 7 s on 4 vCPUs (AMD EPYC).", "Our DFT code, HSE06 single point with band energies (16 atoms, 81 k-points, bands at 10 k-points): 2.4 min on 16 vCPUs (AMD EPYC).", "Our DFT code, r²SCAN single point with band energies (16 atoms, 96 k-points, bands at 4 k-points): 10 s on 4 vCPUs (AMD EPYC).", "Our DFT code, r²SCAN DFPT Γ-point phonons, permittivity and Born charges with their ground state (16 atoms, 80 k-points, further k-points of its own for the field's response): 58 s on 16 vCPUs (Intel Xeon).", "pydefect, finite-size charge corrections, 79 runs: 1 to 3 s each on 4 vCPUs (AMD EPYC), summing to 3.1 min.", "Its runs, timed or not, include those on the perfect crystal, and the semilocal search for the defect's structures."]}}